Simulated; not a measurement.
{"formula": "VOCl", "space_group": "Pmmn", "property": "relaxed structure and ground state", "method": {"name": "PBEsol", "program": "dft", "in_general": "The crystal is relaxed with density functional theory in a plane-wave PAW code, using PBEsol, a GGA functional, with spin. DFT starts from a learned potential's guess (PET-MAD or PET-OMat) where that lies near the starting structure, and from the starting structure too where the guess goes far. A few collinear magnetic orders are tried wherever a moment survives, and the relaxation keeps the starting symmetry unless such an order lowers it. All this is at 0 K, for perfectly ordered crystals, without zero-point energy, spin–orbit coupling, a Hubbard U or long-range dispersion forces.", "caveats": ["The ground state's runs didn't search the filling of the open d or f shell, so a state of lower energy, perhaps with a gap, may have been missed."]}, "structure": {"origin_choice": 2, "cell": {"a": 3.153, "b": 3.839, "c": 7.973}, "sites": [["V", "2a", 0.25, 0.25, 0.0889], ["O", "2b", 0.25, 0.75, 0.0799], ["Cl", "2b", 0.25, 0.75, 0.6954]], "relaxed_in": "PBEsol", "starting_structure": "a measured one from the Crystallography Open Database", "before_relaxation": {"space_group": "Pmmn", "origin_choice": 2, "cell": {"a": 3.3, "b": 3.78, "c": 7.91}, "sites": [["V", "2a", 0.25, 0.25, 0.1148], ["O", "2b", 0.25, 0.75, 0.0458], ["Cl", "2b", 0.25, 0.75, 0.6721]]}}, "values": {"volume_Å3_per_atom": 16.08, "density_g_per_cm3": 3.52, "formation_energy_eV_per_atom": -1.867, "band_gap_eV": 0.0, "magnetic_order": "antiferromagnetic", "net_spin_moment_μB_per_formula_unit": 0.0, "largest_atomic_spin_moment_μB": 1.08}, "measured": ["Measured at an unlisted temperature: a = 3.300 Å, b = 3.780 Å and c = 7.910 Å (Haase and Brauer, Acta Crystallographica B 31, 2521, 1975; COD 2106692). The relaxed volume is 2.2% smaller. In the measured cell, the relaxed fractional coordinates put every atom within 0.27 Å of its measured place."], "notes_on_the_results": {"notes": ["Relaxed VOCl: space group Pmmn, 6 atoms in the primitive cell, 16.08 Å³ per atom, 3.52 g/cm³", "Neighbours: V has 4 O (2 at 1.92 and 2 at 2.07 Å) and 2 Cl at 2.33 Å [VO₄Cl₂ octahedron, angles 85 to 99°]. O has 4 V (2 at 1.92 and 2 at 2.07 Å). Cl has 2 V at 2.33 Å (85° apart). The shortest V–V distance is 2.86 Å.", "The strongest bonds, judged by their lengths, form layers, and the shortest contact between those is Cl–Cl at 3.99 Å.", "DFT ends in this structure both from the starting structure and from a learned potential's guess.", "Formation energy: −1.867 eV per atom, from bcc V (space group Im-3m), O₂ molecules and Cl₂ molecules.", "Magnetism: antiferromagnetic, with no net moment. Spins are opposed in half of the V–V pairs at 2.86 Å and in all at 3.15 Å. The spins form alternating (110) layers, 2.4 Å apart. The pairs that O bridges at over 140° are V–O–V at 3.84 Å (176°), all opposed. The moments within atomic spheres, whose radii are about 0.4 of each atom's shortest bond and so grow with it, are V ±1.08 μB.", "This is the lowest state found from 16 collinear starts. On one structure close to the final one, rougher runs with fewer k-points give the states these energies in meV per V, by the share of V–V pairs that are opposed: this order (half at 2.86 Å, all at 3.15 Å, all at 3.84 Å and half at 7.01 Å), −148; half at 2.86 Å, all at 3.15 Å, none at 3.84 Å and half at 7.01 Å, −122; all at 2.86 Å, none at 3.15 Å, none at 3.84 Å and all at 7.01 Å, −107; half at 2.86 Å, none at 3.15 Å, all at 3.84 Å and half at 7.01 Å, −81; parallel, 0. With each relaxed and with the full k-points, this state lies 82 meV per V below parallel spins. The list leaves out further states, from −0.3 up.", "This order strains the crystal by up to 0.4%, which is averaged out in the structure above.", "Band gap (PBEsol): none, as the valence and conduction bands overlap, by at least 0.08 eV. The density of states at the Fermi level, averaged over about 0.1 eV, is 0.28 per eV per atom."]}, "run_times": {"this_calculation": ["PBEsol single point, 25 runs: from 4 s (6 atoms, 80 k-points, spin-polarised) to 23 s (12 atoms, 96 k-points, spin-polarised, light settings) on 4 vCPUs, summing to 3.6 min.", "PBEsol single point, 2 runs (24 atoms, spin-polarised, light settings): 8 s (54 k-points) and 8 s (48 k-points) on 16 vCPUs (Intel Xeon).", "PBEsol relaxation, 9 runs (spin-polarised): from 9 s (6 atoms, 378 k-points, 5 steps) to 46 s (12 atoms, 192 k-points, 14 steps) on 16 vCPUs, summing to 3.3 min.", "PBEsol relaxation, 3 runs (6 atoms): from 8 s (144 k-points, spin-polarised, 7 steps) to 35 s (378 k-points, 12 steps) on 4 vCPUs, summing to 64 s.", "PBEsol single point with band energies, 3 runs (12 atoms, 480 k-points, spin-polarised): from 7 s (bands at 15 k-points) to 15 s (bands at 351 k-points) on 16 vCPUs (AMD EPYC), summing to 35 s.", "Together these used 85 vCPU-minutes."]}}